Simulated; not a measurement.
{"formula": "Ta4GaC2P", "space_group": "P-6m2", "property": "orbital make-up of the electronic states", "method": {"name": "r²SCAN, with Löwdin's projections of the states", "program": "our DFT code", "known_error": "In our tests on 61 crystals, our DFT code and VASP agreed within 0.05 eV on a centre and 1 point on a share nine times in ten, but another choice of orbitals often changes a share by 10 to 60% of itself, and typically moves a centre by 0.1 eV, or by 0.3 for an early metal's d and 0.7 for a metal's p."}, "notes": ["Our DFT code projects the states on free atoms' orbitals, made orthogonal by Löwdin's method, and our own script averages over energy, so counts and shares are approximate.", "A shell's centre is the mean energy of the middle 80% of its filled states, over all its element's atoms, and its marks are the means around their 10% and 90% points. Its count includes its share of the bonds, so a formally empty shell has one too.", "Energies are from the Fermi level, and states are counted down to −17 eV. A shell may have gaps between its marks, so its centre is a mean and needn't be a level. Weight in a distant band can pull a mark far out, and the centre too.", "Densities of states are of both spins, and are converged to about 5%, except beside narrow peaks and in dips. Those at the Fermi level are averaged over about 0.1 eV, so beside a steep edge they take in its tail.", "The rest of the states lies in shells that aren't named, such as most elements' outer s, or in no orbital, as between the atoms. Most metals' empty p shells aren't projected on, so their neighbours' counts and shares take in part of that weight.", "These states are calculated without spin–orbit coupling, which would split Ta 5d."], "structure": {"cell": {"a": 3.222, "c": 12.337}, "sites": [["Ta", "2g", 0, 0, 0.3594], ["Ta", "2h", "1/3", "2/3", 0.1695], ["Ga", "1a", 0, 0, 0], ["C", "2i", "2/3", "1/3", 0.2614], ["P", "1d", "1/3", "2/3", 0.5]], "relaxed_in": "r²SCAN", "starting_structure": "a calculated one from the Open Quantum Materials Database"}, "values": {"filled_shells": {"Ta 5d": {"electrons_per_atom": 3.9, "centre_eV": -4.02, "lower_mark_eV": null, "upper_mark_eV": -0.9}, "Ga 4s": {"electrons_per_atom": 1.2, "centre_eV": -6.89, "lower_mark_eV": -9.2, "upper_mark_eV": -4.0}, "Ga 4p": {"electrons_per_atom": 2.2, "centre_eV": -3.34, "lower_mark_eV": -7.7, "upper_mark_eV": -1.3}, "C 2p": {"electrons_per_atom": 3.3, "centre_eV": -5.39, "lower_mark_eV": -7.3, "upper_mark_eV": -3.7}, "P 3p": {"electrons_per_atom": 3.7, "centre_eV": -4.77, "lower_mark_eV": -7.4, "upper_mark_eV": -2.2}}, "states_at_the_fermi_level_per_eV_per_atom": 0.31, "mean_states_per_eV_per_atom_in_ranges_from_the_fermi_level": {"−1.5 to 0 eV": 0.26, "−0.3 to 0 eV": 0.29, "0 to 0.3 eV": 0.33, "0 to 1.5 eV": 0.42}, "shares_at_the_fermi_level_percent": {"Ta 5d": 77, "Ga 4p": 7, "C 2p": 7, "P 3p": 4, "Ga 4s": 1, "the rest": 5}, "states_at_the_fermi_level_per_eV_per_atom_of_its_element": {"Ta 5d": 0.47, "Ga 4s": 0.025, "Ga 4p": 0.17, "C 2p": 0.082, "P 3p": 0.087}}, "ground_state": {"method": "r²SCAN", "program": "our DFT code", "energy_above_hull_meV_per_atom": 37, "magnetic_order": "none"}, "notes_on_the_results": {"notes": ["Part of Ta 5d lies far down, among the s bands, which pull its lower mark down to −9.5 eV, so that isn't given as a value.", "Within 1.5 eV of the Fermi level the density of states, per eV and atom and averaged over about 0.1 eV, is highest (0.55) at the upper end of that range. Within 1.5 eV of the Fermi level it is lowest (0.15) at −1.00 eV."]}, "run_times": {"this_property": ["Our DFT code, r²SCAN single point with density of states (8 atoms, 507 k-points, 3,174-point k-mesh for the density of states): 52 s on 4 vCPUs (AMD EPYC)."]}}